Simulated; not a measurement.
{"formula": "Ba3In2Al3", "space_group": "P6_3/mmc", "property": "surface energy and work function", "of": {"face": "(1 0 -1 0)", "termination": "half a plane of Ba, with 2 Al at 0.80 Å beneath it as cut"}, "method": {"name": "r²SCAN on a slab", "program": "dft", "known_error": "In our r²SCAN tests, work functions were 0.2 eV too low on average and up to 0.7 (37 faces of 16 crystals), and five elements' mean surface energies within 21% of measurement; compounds' are untested."}, "notes": ["The surface stress is rough: in our test on one face of a metal, it went from 0.8 to 1.9 N/m with the mesh and the thickness.", "The cut leaves half of one plane on each side, and a face that ends in a whole plane can have very different values.", "The cut breaks 15.1 Ba–Al (3.58 to 4.10 Å), 10.8 Ba–In (3.56 to 3.92 Å), 6.5 Ba–Ba (4.05 Å) and 4.3 Al–Al (2.78 Å) bonds per nm², for the two new faces together.", "The slab is bare and stoichiometric. A learned potential (PET-OMat) chose its cut and starting positions, from which r²SCAN relaxed it, with its middle held. A reconstruction may have been missed, and no other thickness was tried."], "values": {"surface_energy_J_per_m2": 0.71, "work_function_eV": 2.61, "tensile_surface_stress_averaged_over_directions_N_per_m": 0.1, "outer_atoms_move_out_from_slab_middle_A": {"Ba": -0.31}}, "structure": {"cell": {"a": 6.153, "c": 15.094}, "sites": [["Ba", "2a", 0, 0, 0], ["Ba", "4f", "1/3", "2/3", 0.1288], ["In", "4f", "1/3", "2/3", 0.6104], ["Al", "6h", 0.8495, 0.699, 0.25]], "relaxed_in": "r²SCAN", "starting_structure": "a guess, made by putting other elements into another crystal's structure, and relaxing or resizing it with learned potentials", "slab": {"atoms": 32, "thickness_A": 10.7, "surface_cell": {"a": 6.15, "b": 15.09, "gamma": 90.0}}}, "ground_state": {"method": "r²SCAN", "program": "dft", "energy_above_hull_meV_per_atom": 5, "magnetic_order": "none"}, "notes_on_the_results": {"notes": ["Another cut of this face gives 0.71 J/m², as the mean of its two sides."]}, "run_times": {"this_property": ["The learned potential PET-OMat, first guess at the structure, which DFT may not use (16 atoms): 9 s on 4 vCPUs (Intel Xeon).", "The learned potential PET-OMat, screening and relaxations of candidate slabs, 3 runs (at most 112 atoms): from 67 s (1 face) to 4.9 min (14 faces) on 16 vCPUs (Intel Xeon), summing to 7.9 min.", "r²SCAN relaxation in a fixed cell, 6 runs (cell with vacuum): from 39 s (32 atoms, 18 k-points, 7 steps) to 4.8 min (96 atoms, 9 k-points, 7 steps) on 16 vCPUs, summing to 16 min.", "r²SCAN single point, 10 runs: from 26 s (32 atoms, 270 k-points) to 5.5 min (96 atoms, 20 k-points, cell with vacuum) on 16 vCPUs, summing to 15 min.", "Together these used 10 vCPU-hours.", "These runs were for 6 cuts of its faces together."]}}